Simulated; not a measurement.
{"formula": "Ti4TaBi2", "space_group": "I4/mcm", "property": "plasma frequency and Fermi velocity", "method": {"name": "r²SCAN", "program": "The DFT code and BoltzTraP2 26.3.1", "known_error": "In our tests on 28 metals, its plasma frequencies missed the measured ones by 13% in the median and were mostly too high, most of all in the magnets Fe and FeSn, at 1.7 and 2.6 times the measured."}, "notes": ["BoltzTraP2 interpolated the bands from 832 irreducible k-points. The sums over the Fermi surface are at 300 K, without spin–orbit coupling. The plasma frequency is Drude's, unscreened. All electrons are taken to have one mean free path λ, which isn't calculated. Correlations that make electrons heavier are left out.", "These are the figures of the magnetic order that is given, and can change much with that order.", "The remaining notes are on the crystal's structure and ground state.", "r²SCAN can give a metal moments that are too large, or that the real one lacks, and can choose the wrong order."], "caution": "The crystal's structure or ground state is in some doubt; see the notes after the results.", "structure": {"cell": {"a": 10.658, "c": 5.271}, "sites": [["Ti", "16k", 0.088, 0.2073, 0], ["Ta", "4a", 0, 0, 0.25], ["Bi", "8h", 0.1403, 0.6403, 0]], "relaxed_in": "r²SCAN", "starting_structure": "a calculated one from the Open Quantum Materials Database"}, "values": {"plasma_frequency_eV": 1.6, "rms_fermi_velocity_1e5_m_per_s": 1.74, "resistivity_times_mean_free_path_1e-16_ohm_m2": 37.0, "lowest_plasma_frequency_eV": 1.29, "highest_plasma_frequency_eV": 2.09, "resistivity_times_mean_free_path_along_best_axis_1e-16_ohm_m2": 23.7, "resistivity_times_mean_free_path_along_worst_axis_1e-16_ohm_m2": 51.3, "spin_polarisation_of_current_percent": -13}, "ground_state": {"method": "r²SCAN", "program": "dft", "energy_above_hull_meV_per_atom": 137, "magnetic_order": "ferrimagnetic", "kind_of_order_is_decided_in_this_method": false}, "notes_on_the_results": {"notes": ["The plasma frequency is 1.29 eV in the ab plane and 2.09 along c, with a root mean square of 1.60.", "The resistivity times λ is 51.3 × 10⁻¹⁶ Ω m² in the ab plane and 23.7 along c, with a harmonic mean of 37.0.", "The mean plasma frequency is 1.05 eV for the majority spin and 1.20 eV for the minority spin, which add in squares. In these sums the two spins have 0.31 and 0.37 states per eV and atom, with root-mean-square velocities of 1.70 and 1.78 × 10⁵ m/s. With one relaxation time, the current's spin polarisation is 13%, in favour of the minority spin.", "The remaining notes are on the crystal's structure and ground state.", "The magnetic order is undecided, since the lowest states are too close to rank with confidence.", "In its magnetic order, a distortion strains the crystal by up to 0.4% and shifts atoms by up to 0.02 Å, which is averaged out in the structure that is given."]}, "run_times": {"this_property": ["r²SCAN single point with band energies, 8 runs (14 atoms, 320 k-points, spin-polarised): from 64 s to 2.7 min (both of those: bands at 320 k-points) on 16 vCPUs, summing to 13 min.", "BoltzTraP2, band interpolation and Boltzmann transport, 4 runs (14 atoms): from 7 s (21 bands, 64 irreducible k-points) to 12 s (22 bands, 832 irreducible k-points) on 4 vCPUs (AMD EPYC), summing to 35 s.", "Together these used 3.6 vCPU-hours."]}}